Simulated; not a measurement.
{"formula": "Cs3LaY2Se6", "space_group": "C2/m", "property": "band gap", "method": {"name": "HSE06, without phonons or spin–orbit coupling, but for the values that name the coupling", "program": "dft", "known_error": "In our tests on 150 semiconductors to which it gave 1 to 4 eV, HSE06 missed the measured gap by 0.3 eV on average, and was up to about 1 eV too narrow in ionic ones."}, "notes": ["HSE06's band edges were sought on its k-mesh, at points where the ground state's bands lie at or near their edges, and where its own levels pointed to a narrower gap. So a place that symmetry doesn't fix is usually taken from those bands, and is only rough.", "The change that spin–orbit coupling makes to the gap is from HSE06 made self-consistent with it.", "In our tests on 16 gaps under 4 eV, HSE06 with the coupling was 0.2 eV narrower than measured on average, and it can be 1 eV narrower in an ionic crystal.", "Coordinates of k are in the reciprocal axes of the conventional cell."], "values": {"band_gap_eV": 2.73, "gap_type": "indirect", "valence_top_at": "Γ", "conduction_bottom_at": "zone-boundary point k = (0, 1, 0)", "least_direct_gap_eV": 3.08, "least_direct_gap_at": "near k = (0.5, 0.39, −0.5)", "band_gap_with_spin_orbit_eV": 2.58, "least_direct_gap_with_spin_orbit_eV": 3.04}, "structure": {"cell": {"a": 7.439, "b": 12.883, "c": 8.681, "beta": 106.61}, "sites": [["Cs", "2a", 0, 0, 0], ["Cs", "4g", 0, 0.3361, 0], ["La", "2d", 0, 0.5, 0.5], ["Y", "4h", 0, 0.1669, 0.5], ["Se", "4i", 0.2175, 0, 0.6881], ["Se", "8j", 0.2358, 0.3274, 0.6894]], "relaxed_in": "r²SCAN+rVV10", "starting_structure": "a calculated one from the Alexandria database"}, "ground_state": {"method": "r²SCAN+rVV10", "program": "dft", "energy_above_hull_meV_per_atom": 5, "band_gap_eV": 2.26, "magnetic_order": "none"}, "run_times": {"this_property": ["HSE06 single point with band energies, 2 runs (12 atoms): 17 s (12 k-points, bands at 5 k-points) and 18 s (3×3×3 k-mesh, bands at 7 k-points) on 16 vCPUs (AMD EPYC).", "r²SCAN+SOC single point with band energies (12 atoms, 18 k-points, with a search for the band edges over many further k-points): 11 s on 16 vCPUs (AMD EPYC).", "HSE06+SOC single point with band energies (12 atoms, 12 k-points, bands at 1 k-point): 85 s on 32 vCPUs (Intel Xeon).", "r²SCAN single point, 2 runs (12 atoms): 11 s (3×3×3 k-mesh) and 25 s (100 k-points) on 4 vCPUs (AMD EPYC).", "r²SCAN single point with band energies, 2 runs (12 atoms, 3×3×3 k-mesh): 11 s (bands at 51 k-points) and 13 s (bands at 77 k-points) on 16 vCPUs (AMD EPYC).", "r²SCAN single point with band energies (12 atoms, 3×3×3 k-mesh, bands at 36 k-points): 24 s on 4 vCPUs (AMD EPYC).", "Together these used 68 vCPU-minutes."]}}